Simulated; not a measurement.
{"formula": "Na6MnI2Br6", "space_group": "Fm-3m", "property": "orbital make-up of the electronic states", "method": {"name": "r²SCAN+U+rVV10 (U = 1.7 eV on Mn), with Löwdin's projections of the states", "program": "our DFT code", "known_error": "In our tests on eleven compounds of Cr to Ni, VASP's U, which acts on other orbitals than our DFT code's, gave the d states 1 to 9 points more of the valence edge, in one made the lowest empty state another band's, and moved the d states' centre up by up to 0.4 eV and the anion's p down by up to 0.6 in the five where those were compared, while another choice of orbitals often changes a share by 10 to 60% of itself."}, "notes": ["Our DFT code projects the states on free atoms' orbitals, made orthogonal by Löwdin's method, and our own script averages over energy, so counts and shares are approximate.", "A shell's centre is the mean energy of the middle 80% of its filled states, over all its element's atoms, and its marks are the means around their 10% and 90% points. Its count includes its share of the bonds, so a formally empty shell has one too.", "Energies are from the valence-band top, and states are counted down to −12 eV, or −17 for I 5p and Br 4p. A shell may have gaps between its marks, so its centre is a mean and needn't be a level. Weight in a distant band can pull a mark far out, and the centre too.", "The U lowers the filled states of the shell that it acts on and raises the empty ones, so these figures depend on its size.", "The shares of the highest filled and the lowest empty state are means over any states that are degenerate with them. Those within 0.3 eV can differ, since a flatter band nearby can outweigh that state.", "The rest of the states lies in shells that aren't named, such as most elements' outer s, or in no orbital, as between the atoms. At the lowest empty state it is so large that the named shells are a poor description. Most metals' empty p shells aren't projected on, so their neighbours' counts and shares take in part of that weight.", "These states are calculated without spin–orbit coupling, which would split Br 4p and I 5p.", "The remaining notes are on the crystal's structure and ground state.", "In our tests on five chlorides and bromides, the gap in r²SCAN with a U was up to 1.5 eV too narrow.", "r²SCAN+U+rVV10 can choose the wrong magnetic order, or give one to a crystal that really has none."], "caution": "The crystal's structure or ground state is in some doubt; see the notes after the results.", "structure": {"cell": {"a": 12.069}, "sites": [["Na", "24d", 0, 0.25, 0.25], ["Mn", "4a", 0, 0, 0], ["I", "8c", 0.25, 0.25, 0.25], ["Br", "24e", 0.2272, 0, 0]], "relaxed_in": "r²SCAN+U+rVV10 (U = 1.7 eV on Mn)", "starting_structure": "a calculated one, made by putting other elements into a structure from the Materials Project or the Crystallography Open Database and relaxing it with the learned potential PET-OMat"}, "values": {"filled_shells": {"Mn 3d": {"electrons_per_atom": 5.2, "centre_eV": -3.02, "lower_mark_eV": -3.5, "upper_mark_eV": -0.9}, "I 5p": {"electrons_per_atom": 5.7, "centre_eV": -1.31, "lower_mark_eV": -2.4, "upper_mark_eV": -0.7}, "Br 4p": {"electrons_per_atom": 5.7, "centre_eV": -1.55, "lower_mark_eV": -2.8, "upper_mark_eV": -0.6}}, "shares_within_0.3_eV_of_the_valence_band_top_percent": {"Br 4p": 77, "Mn 3d": 22, "I 5p": 1, "the rest": 1}, "shares_within_0.3_eV_of_the_conduction_band_bottom_percent": {"Mn 3d": 58, "Br 4p": 3, "the rest": 39}, "shares_of_the_highest_filled_state_percent": {"Br 4p": 78, "Mn 3d": 21, "the rest": 1}, "shares_of_the_lowest_empty_state_percent": {"Br 4p": 4, "the rest": 95}}, "ground_state": {"method": "r²SCAN+U+rVV10", "program": "our DFT code", "energy_above_hull_meV_per_atom": 33, "magnetic_order": "antiferromagnetic", "kind_of_order_is_decided_in_this_method": false}, "notes_on_the_results": {"notes": ["The remaining notes are on the crystal's structure and ground state.", "The magnetic order is undecided, since the lowest states are too close to rank with confidence. The spins lie 8.5 Å or more apart and hardly couple, so they would be paramagnetic at all but the lowest temperatures.", "The gap depends on the order: in r²SCAN+U+rVV10 and on the same k-points, another state, with a net moment of 5.0 μB per formula unit, has a gap that is 0.16 eV narrower."]}, "run_times": {"this_property": ["Our DFT code, r²SCAN+U+rVV10 single point with density of states (30 atoms, 3×3×3 k-mesh, 245-point k-mesh for the density of states, spin-polarised): 95 s on 16 vCPUs (Intel Xeon)."]}}